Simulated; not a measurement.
{"formula": "CsSmCdSe3", "space_group": "Cmcm", "property": "relaxed structure and ground state", "method": {"name": "optB88-vdW", "program": "VASP 6.6.1", "in_general": "The crystal is relaxed with density functional theory in VASP, a plane-wave PAW code, using optB88-vdW, a nonlocal van der Waals functional, with spin. DFT starts from a learned potential's guess (PET-MAD or PET-OMat) where that lies near the starting structure, and from the starting structure too where the guess goes far. A few collinear magnetic orders are tried wherever a moment survives, and the relaxation keeps the starting symmetry unless such an order lowers it. All this is at 0 K, for perfectly ordered crystals, without zero-point energy, spin–orbit coupling or a Hubbard U. VASP gives the energies, forces and stresses, and our own optimiser moves the atoms and the cell, with the stress corrected for the finite cutoff.", "caveats": ["Holding 4f in the core can leave false steps in formation energy against La and Lu, which keep it in the valence. We haven't measured them in optB88-vdW. A frozen 4f shell overstates the lanthanides' contraction. In our r²SCAN tests against measured cells, insulators' volumes were typically 2% too large with Pr or Nd and 1 to 2% too small with Dy to Tm, against 0.5% too large with Y, La or Lu.", "Our PAW files hold the 4f electrons of Sm in the core, as those of a trivalent ion, so its 4f moments and levels are left out unless a method treats that shell by name."]}, "notes": ["Sm is calculated as trivalent, with its 4f electrons held in the core, so their moment and levels are left out.", "Holding 4f in the core can leave false steps in formation energy against La and Lu, which keep it in the valence. We haven't measured them in optB88-vdW. A frozen 4f shell overstates the lanthanides' contraction. In our r²SCAN tests against measured cells, insulators' volumes were typically 2% too large with Pr or Nd and 1 to 2% too small with Dy to Tm, against 0.5% too large with Y, La or Lu."], "structure": {"cell": {"a": 4.333, "b": 15.849, "c": 11.274}, "sites": [["Cs", "4c", 0, 0.2567, 0.25], ["Sm", "4a", 0, 0, 0], ["Cd", "4c", 0, 0.542, 0.25], ["Se", "4c", 0, 0.9384, 0.25], ["Se", "8f", 0, 0.3762, 0.5473]], "relaxed_in": "optB88-vdW", "starting_structure": "a measured one from the Crystallography Open Database", "before_relaxation": {"space_group": "Cmcm", "cell": {"a": 4.3, "b": 15.779, "c": 11.201}, "sites": [["Cs", "4c", 0, 0.2575, 0.25], ["Sm", "4a", 0, 0, 0], ["Cd", "4c", 0, 0.5407, 0.25], ["Se", "4c", 0, 0.9397, 0.25], ["Se", "8f", 0, 0.3783, 0.5488]]}}, "values": {"volume_Å3_per_atom": 32.26, "density_g_per_cm3": 5.43, "formation_energy_eV_per_atom": -1.434, "band_gap_eV": 1.95, "least_direct_gap_eV": 1.95, "magnetic_order_without_4f_moments": "none"}, "measured": ["Measured at 153 K: a = 4.300 Å, b = 15.779 Å and c = 11.201 Å (Mitchell et al., Inorganic Chemistry, 2003; COD 4313791). The relaxed volume is 1.9% larger. In the measured cell, the relaxed fractional coordinates put every atom within 0.04 Å of its measured place."], "notes_on_the_results": {"notes": ["Relaxed CsSmCdSe₃: space group Cmcm, 12 atoms in the primitive cell, 32.26 Å³ per atom, 5.43 g/cm³", "Neighbours: Cs has 8 Se (2 at 3.60, 4 at 3.79 and 2 at 3.85 Å). Sm has 6 Se (4 at 2.97 and 2 at 2.98 Å) [SmSe₆ octahedron, angles 86 to 94°]. Cd has 4 Se (2 at 2.63 and 2 at 2.72 Å) [CdSe₄ tetrahedron, angles 106 to 121°]. Se1 has 2 Cd at 2.72 Å, 2 Sm at 2.98 Å and 2 Cs at 3.60 Å. Se2 has 1 Cd at 2.63 Å, 2 Sm at 2.97 Å and 3 Cs (2 at 3.79 and 1 at 3.85 Å). The shortest Sm–Cd distance is 3.62 Å.", "Formation energy: −1.434 eV per atom, from bcc Cs (space group Im-3m), rhombohedral Sm (space group R-3m), hcp Cd (space group P6_3/mmc) and trigonal Se (space group P3_121).", "Magnetism: no moments survive from a start with parallel spins. Sm's 4f moment is left out, since its 4f electrons are held in the core.", "Band gap (optB88-vdW): 1.95 eV, direct, at Γ."]}, "run_times": {"this_calculation": ["VASP, optB88-vdW single point, 2 runs (12 atoms): 91 s (20 k-points, spin-polarised, light settings) and 1.7 min (81 k-points) on 16 vCPUs (AMD EPYC).", "The learned potential PET-OMat, finite-difference Hessian to precondition DFT's relaxation (12 atoms): 8 s on 4 vCPUs (Intel Xeon).", "VASP, optB88-vdW relaxation (12 atoms, 20 k-points, 4 steps): 3.7 min on 16 vCPUs (AMD EPYC).", "VASP, optB88-vdW single point with band energies (12 atoms, 24 k-points, bands at 53 k-points): 2.6 min on 16 vCPUs (AMD EPYC).", "Together these used 2.6 vCPU-hours."]}}